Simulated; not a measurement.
{"property": "how strain changes a hop's barrier", "host": "SiGe ordered as zinc blende", "formula": "SiGe", "defect": "an interstitial S", "symbol": "S_i", "method": "Plane-wave PAW DFT, in a supercell of 256 sites with one k-point away from Γ, Gaussian smearing of 0.01 eV and no symmetry, at 0 K and without vibrations, dispersion or spin–orbit coupling. The starts are the lowest form and the highest saddle of the lowest path for long-range travel that a search with elastic bands had found in r²SCAN, without strain and with an older build. r²SCAN relaxed the atoms to 0.005 eV/Å without strain, and to 0.01 at each strain of the series. The saddle, to twice those forces, came from a minimum-mode search that tested its curvature and order once but not its ends, and was mostly followed by relaxations across that mode and our own Newton steps along it. HSE06 and PBEsol each moved the atoms again, without strain. Each method has its own lattice and elastic constants, and its cutoff's middle is 450 eV in r²SCAN, 390 eV in HSE06 and 390 eV in PBEsol. Each relaxed cell was searched for lower electronic states. A strained one starts from the unstrained structure and magnetic order, so another form may come lower under strain. Dipoles come from the stress less the perfect supercell's, averaged over the defect's own symmetry.", "known_error": "This kind missed its check against measurements. The main methods missed five measured migration volumes, all small, by 93% of their mean size on average. Only one was in a host with a gap, germanium, where r²SCAN has the right sign but over twice the size. No saddle's anisotropy was checked. A migration volume can depend on the supercell's size, mostly in oxides and Ge. In r²SCAN a larger supercell changed 13 of 77 migration volumes by over 10% and 0.5 Å³, with a median of 19% among those. Ten of them were among the 32 in oxides, and two among the five in Ge.", "definitions": "Strain and stress are positive in tension. The conventional cell's a lies along x and its b in the plane of x and y, and tensors are listed as xx, yy, zz, yz, xz and xy. The elastic dipole is minus the formation energy's slope in the strain, with the atoms' chemical potentials fixed. The relaxation volume is that energy's slope in the pressure, where 1 Å³ is 6.24 meV/GPa. It's the crystal's change of volume at a fixed number of sites. An atom's listed neighbours are only its nearest, and may leave out bonds that are over about a tenth longer. The barrier is the saddle's energy over the lowest form's, which needn't lie beside it, and leaves out the defect's formation. The migration dipole is the saddle's less the mean over the lowest form's orientations, and a positive migration volume means that pressure raises the barrier. Under biaxial strain the crystal is a film on the named plane with a free face, and under uniaxial stress a bar along the named direction with free sides, both by linear elasticity. Slopes are for the printed orientation under each equivalent plane or direction. The series takes at each sign the one that lowers the energy most, as if the defect could turn, and does so for the form and the saddle separately, so it gives the easiest copy of this hop, which needn't be enough for long-range travel. The barrier's slopes hold only while a strain splits the lowest form's orientations by less than kT.", "notes": ["Another saddle on the path lay within 0.15 eV of this one, and could become the highest under strain.", "This charge needn't be the stable one at a given Fermi level."], "host_crystal": {"space_group": "F-43m", "a_b_c_Å": {"r²SCAN": [5.547, 5.547, 5.547], "HSE06": [5.551, 5.551, 5.551], "PBEsol": [5.54, 5.54, 5.54]}, "volume_per_atom_Å3": {"r²SCAN": 21.33, "HSE06": 21.38, "PBEsol": 21.25}, "bulk_modulus_GPa": {"r²SCAN": 84, "HSE06": 85, "PBEsol": 81}, "elastic_constants_in_r²SCAN_GPa": {"C11": 149, "C12": 52, "C44": 77}, "band_gap_eV": {"r²SCAN": 0.77, "HSE06": 1.1, "PBEsol": 0.46}, "gap_under_pressure_meV_per_GPa": {"r²SCAN": -17.5, "HSE06": -17.6, "PBEsol": -19.4}}, "lowest_form": {"charge": 0, "net_spin_μB": 0, "structure_in_r²SCAN": {"point_group_within_0.04_Å": "1", "in_words": "One S lies between the sites, with 1 Si at 2.08 Å and 1 Ge at 2.20 Å. One Ge has 1 S at 2.20 Å and 3 Si at 2.34 to 2.40 Å, and lies 0.74 Å from a site of Ge, which in the perfect crystal has 4 neighbours at a mean 2.40 Å. The host's other largest moves are Si by 0.63 Å and Ge by 0.34 Å.", "nearest_atoms_Å": ["Ge 0.90 -0.62 -0.16", "S -0.90 0.62 0.16", "Si -1.32 1.59 1.96", "Si 1.92 -1.67 1.66", "Si 1.99 1.16 -1.28", "Si -0.86 -1.75 -1.34", "Ge -2.56 2.84 0.31"]}, "Bader_charges_and_volumes_in_r²SCAN": "S -1.21 e and 23.9 Å³; Ge -0.15 e and 21.4 Å³; the perfect host's Ge -0.35 e and 23.4 Å³; the perfect host's Si +0.35 e and 19.2 Å³", "elastic_dipole_eV": {"r²SCAN": [11.4, 11.4, 11.6, 6.6, -5.7, -7.6], "HSE06": [11.1, 11.2, 11.1, 6.5, -5.5, -7.5], "PBEsol": [9.8, 9.9, 10.0, 5.7, -4.8, -6.6]}, "relaxation_volume_Å3": {"r²SCAN": 21.8, "HSE06": 20.9, "PBEsol": 19.6}}, "saddle": {"charge": 0, "net_spin_μB": 0, "structure_in_r²SCAN": {"point_group_within_0.04_Å": "m", "in_words": "One S lies between the sites, with 1 Si at 2.09 Å and 2 Ge at 2.33 Å. One Si has 1 S at 2.09 Å and 2 Ge at 2.30 Å, and lies 0.93 Å from a site of Si, which in the perfect crystal has 4 neighbours at a mean 2.40 Å. The host's other largest moves are Ge by 0.44 Å, Ge by 0.44 Å and Ge by 0.42 Å.", "nearest_atoms_Å": ["Si 1.02 -0.15 -0.15", "S -1.02 0.15 0.15", "Ge 1.69 -1.70 -1.70", "Ge 1.82 1.38 1.38", "Ge -1.68 1.36 -1.74", "Ge -1.68 -1.74 1.36"]}, "Bader_charges_and_volumes_in_r²SCAN": "S -1.19 e and 24.2 Å³; Si +0.55 e and 19.6 Å³", "elastic_dipole_eV": {"r²SCAN": [22.9, 6.1, 6.1, 2.8, 0.6, 0.6], "HSE06": [22.2, 5.8, 5.8, 3.1, 0.6, 0.6], "PBEsol": [19.9, 4.9, 4.9, 2.9, 0.7, 0.7]}, "relaxation_volume_Å3": {"r²SCAN": 22.1, "HSE06": 21.2, "PBEsol": 19.6}}, "hop": {"largest_moves_between_its_ends": "S by (-0.9, -1.5, 0.6) Å and Si by (0.0, 0.7, -0.7) Å", "barrier_eV": {"r²SCAN": 1.54, "HSE06": 1.64, "PBEsol": 1.35}, "migration_dipole_eV": {"r²SCAN": [11.4, -5.4, -5.4, 2.8, 0.6, 0.6], "HSE06": [11.1, -5.4, -5.4, 3.1, 0.6, 0.6], "PBEsol": [10.0, -5.0, -5.0, 2.9, 0.7, 0.7]}, "migration_volume_Å3": {"r²SCAN": 0.4, "HSE06": 0.2, "PBEsol": 0.0}, "slopes_of_the_barrier": {"meV_per_%_of_biaxial_strain": {"(0 0 1), (0 1 0)": {"r²SCAN": -98, "HSE06": -95, "PBEsol": -88}, "(1 0 0)": {"r²SCAN": 188, "HSE06": 186, "PBEsol": 176}}, "meV_per_%_of_strain_under_uniaxial_stress": {"[1 1 0], [1 0 1]": {"r²SCAN": -53, "HSE06": -52, "PBEsol": -49}, "[1 -1 0], [1 0 -1]": {"r²SCAN": -41, "HSE06": -40, "PBEsol": -35}, "[0 1 1]": {"r²SCAN": 62, "HSE06": 57, "PBEsol": 54}, "[0 1 -1]": {"r²SCAN": 120, "HSE06": 122, "PBEsol": 115}}}, "classical_rates_with_an_assumed_prefactor_of_1e13_per_s": {"at_400_°C": {"log10_of_hops_per_s": {"r²SCAN": 1.4, "HSE06": 0.8, "PBEsol": 2.9}, "factor_at_1_GPa_of_pressure": {"r²SCAN": 0.96, "HSE06": 0.97, "PBEsol": 1.0}, "range_of_the_methods_in_decades": 2.2}, "at_1000_°C": {"log10_of_hops_per_s": {"r²SCAN": 6.9, "HSE06": 6.5, "PBEsol": 7.7}, "factor_at_1_GPa_of_pressure": {"r²SCAN": 0.98, "HSE06": 0.99, "PBEsol": 1.0}, "range_of_the_methods_in_decades": 1.1}}}, "agreement_of_the_methods": "Each of the defect's volumes and slopes has 3 methods. Of the 8 that aren't close to zero, they agree on every sign, and their range is a median 10% of the largest size.", "series_in_r²SCAN": {"hydrostatic_pressure": {"volume_change_%": [-1.5, 0.0, 1.5], "pressure_GPa": [1.31, 0.0, -1.22], "lowest_form": {"change_in_formation_energy_meV": [174, 0, -170], "mean_distance_from_S_to_its_1_nearest_Si_Å": [2.079, 2.081, 2.084]}, "saddle": {"change_in_formation_energy_meV": [177, 0, -173], "mean_distance_from_S_to_its_1_nearest_Si_Å": [2.087, 2.09, 2.092]}, "barrier_eV": [1.546, 1.544, 1.54]}, "biaxial_strain_on_(0 0 1)_unless_another_is_named": {"strain_%": [-2.0, -1.0, 0.0, 1.0, 2.0], "stress_GPa": [-3.53, -1.7, 0.0, 1.59, 3.07], "volume_change_per_unit_strain": 1.3, "lowest_form": {"plane": ["(0 0 1)", "(0 0 1)", null, "(0 1 0)", "(0 1 0)"], "change_in_formation_energy_meV": [294, 147, 0, -150, -299], "mean_distance_from_S_to_its_1_nearest_Si_Å": [2.077, 2.079, 2.081, 2.084, 2.086]}, "saddle": {"plane": ["(1 0 0)", "(1 0 0)", null, "(0 0 1)", "(0 0 1)"], "change_in_formation_energy_meV": [-98, -44, 0, -250, -504], "mean_distance_from_S_to_its_1_nearest_Si_Å": [2.084, 2.087, 2.09, 2.091, 2.094]}, "barrier_eV": [1.152, 1.352, 1.544, 1.444, 1.339]}, "uniaxial_stress_along_[1 1 0]_unless_another_is_named": {"strain_%": [-1.0, 0.0, 1.0], "stress_GPa": [-1.63, 0.0, 1.55], "volume_change_per_unit_strain": 0.63, "lowest_form": {"direction": ["[1 1 0]", null, "[1 -1 0]"], "change_in_formation_energy_meV": [-10, 0, -149], "mean_distance_from_S_to_its_1_nearest_Si_Å": [2.078, 2.081, 2.08]}, "saddle": {"direction": ["[0 1 -1]", null, "[1 1 0]"], "change_in_formation_energy_meV": [-52, 0, -130], "mean_distance_from_S_to_its_1_nearest_Si_Å": [2.088, 2.09, 2.09]}, "barrier_eV": [1.502, 1.544, 1.562]}}, "run_times": ["r²SCAN relaxation and search for lower states of the perfect supercell, in the DFT code (256 atoms): 131 s on 32 vCPUs (AMD EPYC).", "r²SCAN relaxation and search for lower states, in the DFT code (257 atoms): 163 s on 32 vCPUs (AMD EPYC).", "r²SCAN relaxations and searches for lower states under strain of the perfect supercell, in the DFT code, 7 runs (256 atoms): 213 to 484 s each on 32 vCPUs (AMD EPYC).", "r²SCAN relaxations and searches for lower states under strain, in the DFT code (257 atoms): 1,389 s on 32 vCPUs (AMD EPYC).", "r²SCAN saddle search and search for lower states, in the DFT code (257 atoms): 1,865 s on 32 vCPUs (AMD EPYC).", "r²SCAN saddle searches and searches for lower states under strain, in the DFT code (257 atoms): 2,259 s on 32 vCPUs (AMD EPYC).", "HSE06 relaxation and search for lower states of the perfect supercell, in the DFT code (256 atoms): 55 s on one H200.", "HSE06 relaxation and search for lower states, in the DFT code (257 atoms): 57 s on one H200.", "HSE06 saddle search and search for lower states, in the DFT code (257 atoms): 61 s on one H200.", "PBEsol relaxation and search for lower states of the perfect supercell, in the DFT code (256 atoms): 169 s on 16 vCPUs (AMD EPYC).", "PBEsol relaxation and search for lower states, in the DFT code (257 atoms): 283 s on 16 vCPUs (Intel Xeon).", "PBEsol saddle search and search for lower states, in the DFT code (257 atoms): 308 s on 16 vCPUs (AMD EPYC)."]}